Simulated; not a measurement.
{"formula": "NaP4N7", "space_group": "C2/c", "property": "electronic permittivity and Born charges", "method": {"name": "HSE06 perturbation theory, with the ions held, on the structure from r²SCAN", "program": "dft", "known_error": "In our tests of HSE06 on 19 crystals without moments, the electronic permittivity was typically 2% from the measured one, and at worst 35% too low."}, "notes": ["The indices and the reflectance, at normal incidence, hold well below the gap and above the vibrations, and the polarisability is by Clausius and Mossotti's relation. A single permittivity is a mean over directions, and the single index and the reflectance follow from the mean electronic permittivity. The principal indices are listed lowest first, and the birefringence is their spread.", "Tensors have x along a and y in the plane of a and b, and a Born tensor is that of the atom at its site's listed position, with a row for each direction of the field. An element's sites are numbered in the structure's order.", "The structure's stability wasn't tested in HSE06.", "The remaining notes are on the crystal's structure and ground state.", "The gap in r²SCAN is typically 20 to 30% too narrow, by our tests."], "caution": "Some of these results are doubtful; see the notes after them.", "values": {"electronic_permittivity": 3.82, "refractive_index": 1.95, "principal_refractive_indices": [1.923, 1.962, 1.979], "birefringence": 0.056, "reflectance_below_the_gap": 0.104, "electronic_polarisability_Å3_per_formula_unit": 15.3, "electronic_permittivity_tensor": [[3.7, 0, 0.02], [0, 3.92, 0], [0.02, 0, 3.85]], "born_charges_e": [{"site": "Na", "mean": 1.19, "tensor": [[1.23, 0, 0.03], [0, 1.16, 0], [0.08, 0, 1.18]]}, {"site": "P1", "mean": 4.12, "tensor": [[4.49, -0.6, 0], [0.15, 4.2, 0.48], [0.09, -0.63, 3.66]]}, {"site": "P2", "mean": 3.99, "tensor": [[3.15, -0.97, 0.01], [-0.29, 4.44, -0.75], [-0.08, 0.42, 4.39]]}, {"site": "N1", "mean": -2.6, "tensor": [[-4.49, 0, -0.38], [0, -1.7, 0], [-0.45, 0, -1.61]]}, {"site": "N2", "mean": -2.38, "tensor": [[-1.75, -0.07, 0.37], [-0.12, -2.12, 0.95], [0.39, 0.97, -3.28]]}, {"site": "N3", "mean": -2.5, "tensor": [[-1.54, 1.02, -0.04], [0.51, -4.29, 0.01], [-0.06, 0.19, -1.67]]}, {"site": "N4", "mean": -2.52, "tensor": [[-2.72, 0.56, -0.16], [0.54, -1.96, -0.61], [-0.15, -0.68, -2.89]]}]}, "structure": {"cell": {"a": 12.333, "b": 8.525, "c": 5.146, "beta": 102.67}, "sites": [["Na", "4e", 0, 0.2069, 0.25], ["P", "8f", 0.1225, 0.4188, 0.7864], ["P", "8f", 0.1724, 0.0771, 0.8015], ["N", "4e", 0, 0.521, 0.25], ["N", "8f", 0.1303, 0.0488, 0.07], ["N", "8f", 0.1425, 0.2491, 0.6881], ["N", "8f", 0.1845, 0.4515, 0.1081]], "relaxed_in": "r²SCAN", "starting_structure": "a calculated one from the Materials Project"}, "ground_state": {"method": "r²SCAN", "program": "dft", "energy_above_hull_meV_per_atom": 0, "magnetic_order": "none"}, "notes_on_the_results": {"notes": ["Those differ slightly, which adds to the error of any difference between the runs, and can by itself fail a check.", "The field's k-mesh was a little too coarse. So HSE06's response is corrected by two thirds of the change that r²SCAN shows from that mesh to a converged one, since HSE06's electronic permittivity changed by about that share in our tests. Uncorrected, the mean electronic permittivity is 3.77."]}, "run_times": {"this_property": ["HSE06 single point (24 atoms, 9 k-points): 7 s on 16 vCPUs (AMD EPYC).", "HSE06 DFPT permittivity and Born charges with their ground state (24 atoms, 9 k-points): 5.7 min on 16 vCPUs (AMD EPYC).", "r²SCAN DFPT permittivity and Born charges with their ground state (24 atoms, 9 k-points): 31 s on 16 vCPUs (AMD EPYC).", "r²SCAN DFPT permittivity and Born charges with their ground state (24 atoms, 36 k-points, further k-points of its own for the field's response): 15 s on 16 vCPUs (AMD EPYC).", "Together these used 1.7 vCPU-hours."]}}